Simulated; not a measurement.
{"series": "Ions by the loss of CO from Ni(CO)3L (L neutral), in the gas", "what_changes": "the ligand L", "about": "These values are gathered from the members' own records, and the series may have further members that aren't given here. A pair of members is compared in the methods that have both. The methods disagree on it if two put it in opposite orders, each by more than any stated margin, and it's otherwise too close to tell if one is within that margin. Signs are counted likewise. A percentage is null where the mean size is within the margin. Agreement between methods doesn't show that they're right.", "quantities": [{"quantity": "the threshold at 0 K of dissociative ionisation, in eV", "methods_and_checks": ["A threshold is the least energy that an electron has to bring for the parts at rest, with no barrier or resonance calculated, and a negative one means that the step gives out energy. Single points in PySCF, in a triple-zeta basis with diffuse functions (quadruple zeta for CCSD(T)), on ωB97X-D3(BJ) structures, with a shared spin–orbit shift and, unless the value is vertical, zero-point energy. A member may never have been made. Each ion has the lowest form that any start reached. Other isomers weren't searched for, and may lie lower. The check that follows covers only the members that are marked as within it. On 16 measured thresholds of dissociative ionisation (of halomethanes, three hydrides and three carbonyls), ωB97M-V is off by a mean of 0.25 eV (2.1%), which passes the limit of 3% that was set beforehand, as do its trends."], "members": [{"member": "e⁻ + Ni(C2H4)(CO)3 → Ni(C2H4)(CO)2⁺ + CO + 2 e⁻ (L = C2H4, ethylene)", "note": "ωB97M-V lies 0.40 eV outside the other functionals' range for this value, so the main value is unsure. In smaller compounds of transition metals where it did so, CCSD(T) usually lay towards the others. The double hybrid lies 1.13 eV outside the other functionals' range for this value. Either side may be wrong, as where one determinant describes a species badly.", "ωB97M-V": 7.91, "PBE0-D3(BJ)": 8.31, "r²SCAN-D4": 9.31, "B2GP-PLYP-D3(BJ)": 10.45}, {"member": "e⁻ + Ni(vtms)(CO)3 → Ni(vtms)(CO)2⁺ + CO + 2 e⁻ (L = vtms, vinyltrimethylsilane)", "note": "ωB97M-V lies 0.37 eV outside the other functionals' range for this value, so the main value is unsure. In smaller compounds of transition metals where it did so, CCSD(T) usually lay towards the others. The double hybrid lies 1.29 eV outside the other functionals' range for this value. Either side may be wrong, as where one determinant describes a species badly.", "ωB97M-V": 7.63, "PBE0-D3(BJ)": 7.99, "r²SCAN-D4": 8.89, "B2GP-PLYP-D3(BJ)": 10.18}, {"member": "e⁻ + Ni(C2Me2)(CO)3 → Ni(C2Me2)(CO)2⁺ + CO + 2 e⁻ (L = C2Me2, 2-butyne)", "note": "ωB97M-V lies 0.33 eV outside the other functionals' range for this value, so the main value is unsure. In smaller compounds of transition metals where it did so, CCSD(T) usually lay towards the others. The double hybrid lies 1.29 eV outside the other functionals' range for this value. Either side may be wrong, as where one determinant describes a species badly.", "ωB97M-V": 7.32, "PBE0-D3(BJ)": 7.65, "r²SCAN-D4": 8.54, "B2GP-PLYP-D3(BJ)": 9.83}, {"member": "e⁻ + Ni(CO)4 → Ni(CO)3⁺ + CO + 2 e⁻ (L = CO, carbonyl)", "note": "ωB97M-V is 0.96 eV from CCSD(T) for this value, so the main value is unsure. CCSD(T) is unsure, since its triples move it by 1.55 eV for this value. Its own record has more doubts.", "ωB97M-V": 8.54, "PBE0-D3(BJ)": 8.99, "r²SCAN-D4": 10.04, "B2GP-PLYP-D3(BJ)": 11.23, "CCSD(T)": 9.5}, {"member": "e⁻ + Ni(CO)3(N2) → Ni(CO)2(N2)⁺ + CO + 2 e⁻ (L = N2, dinitrogen)", "note": "ωB97M-V lies 0.46 eV outside the other functionals' range for this value, so the main value is unsure. In smaller compounds of transition metals where it did so, CCSD(T) usually lay towards the others. The double hybrid lies 1.02 eV outside the other functionals' range for this value. Either side may be wrong, as where one determinant describes a species badly.", "ωB97M-V": 8.18, "PBE0-D3(BJ)": 8.64, "r²SCAN-D4": 9.75, "B2GP-PLYP-D3(BJ)": 10.78}, {"member": "e⁻ + Ni(CO)3(CNMe) → Ni(CO)2(CNMe)⁺ + CO + 2 e⁻ (L = CNMe, methyl isocyanide)", "note": "ωB97M-V lies 0.42 eV outside the other functionals' range for this value, so the main value is unsure. In smaller compounds of transition metals where it did so, CCSD(T) usually lay towards the others. The double hybrid lies 1.27 eV outside the other functionals' range for this value. Either side may be wrong, as where one determinant describes a species badly.", "ωB97M-V": 7.47, "PBE0-D3(BJ)": 7.89, "r²SCAN-D4": 8.9, "B2GP-PLYP-D3(BJ)": 10.17}, {"member": "e⁻ + Ni(CO)3(PF3) → Ni(CO)2(PF3)⁺ + CO + 2 e⁻ (L = PF3, trifluorophosphine)", "note": "ωB97M-V lies 0.34 eV outside the other functionals' range for this value, so the main value is unsure. In smaller compounds of transition metals where it did so, CCSD(T) usually lay towards the others. The double hybrid lies 1.25 eV outside the other functionals' range for this value. Either side may be wrong, as where one determinant describes a species badly.", "ωB97M-V": 8.75, "PBE0-D3(BJ)": 9.09, "r²SCAN-D4": 10.02, "B2GP-PLYP-D3(BJ)": 11.28}, {"member": "e⁻ + Ni(CO)3(PH3) → Ni(CO)2(PH3)⁺ + CO + 2 e⁻ (L = PH3, phosphine)", "note": "ωB97M-V is 0.90 eV from CCSD(T) for this value, so the main value is unsure. CCSD(T) is unsure, since its triples move it by 1.47 eV for this value. Its own record has more doubts.", "ωB97M-V": 7.94, "PBE0-D3(BJ)": 8.32, "r²SCAN-D4": 9.29, "B2GP-PLYP-D3(BJ)": 10.51, "CCSD(T)": 8.84}, {"member": "e⁻ + Ni(CO)3(PMe3) → Ni(CO)2(PMe3)⁺ + CO + 2 e⁻ (L = PMe3, trimethylphosphine)", "note": "ωB97M-V lies 0.35 eV outside the other functionals' range for this value, so the main value is unsure. In smaller compounds of transition metals where it did so, CCSD(T) usually lay towards the others. The double hybrid lies 1.36 eV outside the other functionals' range for this value. Either side may be wrong, as where one determinant describes a species badly.", "ωB97M-V": 7.52, "PBE0-D3(BJ)": 7.87, "r²SCAN-D4": 8.8, "B2GP-PLYP-D3(BJ)": 10.16}, {"member": "e⁻ + Ni(CO)3(NH3) → Ni(CO)2(NH3)⁺ + CO + 2 e⁻ (L = NH3, ammine)", "note": "ωB97M-V is 0.91 eV from CCSD(T) for this value, so the main value is unsure. CCSD(T) is unsure, since its triples move it by 1.46 eV for this value. Its own record has more doubts.", "ωB97M-V": 7.26, "PBE0-D3(BJ)": 7.66, "r²SCAN-D4": 8.65, "B2GP-PLYP-D3(BJ)": 9.8, "CCSD(T)": 8.18}, {"member": "e⁻ + Ni(CO)3(NMe3) → Ni(CO)2(NMe3)⁺ + CO + 2 e⁻ (L = NMe3, trimethylamine)", "note": "ωB97M-V lies 0.37 eV outside the other functionals' range for this value, so the main value is unsure. In smaller compounds of transition metals where it did so, CCSD(T) usually lay towards the others. The double hybrid lies 1.22 eV outside the other functionals' range for this value. Either side may be wrong, as where one determinant describes a species badly.", "ωB97M-V": 7.15, "PBE0-D3(BJ)": 7.51, "r²SCAN-D4": 8.45, "B2GP-PLYP-D3(BJ)": 9.67}, {"member": "e⁻ + Ni(CO)3(py) → Ni(CO)2(py)⁺ + CO + 2 e⁻ (L = py, pyridine)", "note": "ωB97M-V lies 0.38 eV outside the other functionals' range for this value, so the main value is unsure. In smaller compounds of transition metals where it did so, CCSD(T) usually lay towards the others. The double hybrid lies 1.21 eV outside the other functionals' range for this value. Either side may be wrong, as where one determinant describes a species badly.", "ωB97M-V": 6.98, "PBE0-D3(BJ)": 7.36, "r²SCAN-D4": 8.33, "B2GP-PLYP-D3(BJ)": 9.54}, {"member": "e⁻ + Ni(CO)3(NCMe) → Ni(CO)2(NCMe)⁺ (rearranged) + CO + 2 e⁻ (L = NCMe, acetonitrile)", "note": "Ni(CO)2(NCMe)⁺ has 1 stretched or broken Ni–C bond (3.09 Å). So this value isn't comparable with an intact ion's. ωB97M-V lies 0.40 eV outside the other functionals' range for this value, so the main value is unsure. In smaller compounds of transition metals where it did so, CCSD(T) usually lay towards the others. The double hybrid lies 1.23 eV outside the other functionals' range for this value. Either side may be wrong, as where one determinant describes a species badly.", "ωB97M-V": 7.07, "PBE0-D3(BJ)": 7.47, "r²SCAN-D4": 8.47, "B2GP-PLYP-D3(BJ)": 9.7}, {"member": "e⁻ + Ni(CO)3(OH2) → Ni(CO)2(OH2)⁺ + CO + 2 e⁻ (L = OH2, aqua)", "note": "ωB97M-V is 0.86 eV from CCSD(T) for this value, so the main value is unsure. Its own record has more doubts.", "ωB97M-V": 7.43, "PBE0-D3(BJ)": 7.84, "r²SCAN-D4": 8.82, "B2GP-PLYP-D3(BJ)": 9.77, "CCSD(T)": 8.3}, {"member": "e⁻ + Ni(CO)3(thf) → Ni(CO)2(thf)⁺ + CO + 2 e⁻ (L = thf, tetrahydrofuran)", "note": "ωB97M-V lies 0.37 eV outside the other functionals' range for this value, so the main value is unsure. In smaller compounds of transition metals where it did so, CCSD(T) usually lay towards the others. The double hybrid lies 1.09 eV outside the other functionals' range for this value. Either side may be wrong, as where one determinant describes a species badly.", "ωB97M-V": 7.07, "PBE0-D3(BJ)": 7.43, "r²SCAN-D4": 8.35, "B2GP-PLYP-D3(BJ)": 9.44}, {"member": "e⁻ + Ni(CO)3(SMe2) → Ni(CO)2(SMe2)⁺ + CO + 2 e⁻ (L = SMe2, dimethyl sulfide)", "note": "ωB97M-V lies 0.37 eV outside the other functionals' range for this value, so the main value is unsure. In smaller compounds of transition metals where it did so, CCSD(T) usually lay towards the others. The double hybrid lies 1.28 eV outside the other functionals' range for this value. Either side may be wrong, as where one determinant describes a species badly.", "ωB97M-V": 7.49, "PBE0-D3(BJ)": 7.86, "r²SCAN-D4": 8.78, "B2GP-PLYP-D3(BJ)": 10.06}], "agreement": {"margin": 0.05, "all methods": {"on_each_member's_sign": {"agree": 16, "disagree": 0}, "on_each_pair's_order": {"agree": 104, "disagree": 3, "too_close_to_tell": 13}}, "PBE0-D3(BJ) against ωB97M-V": {"on_each_member's_sign": {"agree": 16, "disagree": 0}, "on_each_pair's_order": {"agree": 110, "disagree": 0, "too_close_to_tell": 10}, "mean_difference": 0.386, "mean_absolute_difference_as_percent_of_the_mean_size": 5.1, "mean_absolute_difference_in_changes_between_members_as_percent_of_their_mean_size": 7.2}, "r²SCAN-D4 against ωB97M-V": {"on_each_member's_sign": {"agree": 16, "disagree": 0}, "on_each_pair's_order": {"agree": 107, "too_close_to_tell": 12}, "mean_difference": 1.35, "mean_absolute_difference_as_percent_of_the_mean_size": 17.8, "mean_absolute_difference_in_changes_between_members_as_percent_of_their_mean_size": 18.0}, "B2GP-PLYP-D3(BJ) against ωB97M-V": {"on_each_member's_sign": {"agree": 16, "disagree": 0}, "on_each_pair's_order": {"agree": 106, "disagree": 2, "too_close_to_tell": 12}, "mean_difference": 2.55, "mean_absolute_difference_as_percent_of_the_mean_size": 33.6, "mean_absolute_difference_in_changes_between_members_as_percent_of_their_mean_size": 17.8}, "CCSD(T) against ωB97M-V": {"on_each_member's_sign": {"agree": 4, "disagree": 0}, "on_each_pair's_order": {"agree": 6, "disagree": 0}, "mean_difference": 0.913, "mean_absolute_difference_as_percent_of_the_mean_size": 11.7, "mean_absolute_difference_in_changes_between_members_as_percent_of_their_mean_size": 6.7}}}, {"quantity": "the threshold at 0 K of dissociative attachment, with the electron on what remains, in eV"}]}